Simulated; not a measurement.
{"material": "phosphorene on SnSe₂", "family": "stacked monolayers of unlike semiconductors", "design": {"first": "SnSe2", "second": "phosphorene"}, "what": "The band offsets of one monolayer on another. The barrier for an electron is the second sheet's conduction edge less the first's, and for a hole the first's valence edge less the second's. Where a sheet's two faces are of different elements, the one named last faces the other sheet. A polar sheet's free structure may be given either way up. No sheet's stability was tested. Structures are Cartesian, in Å.", "method": "Each free sheet is relaxed in r²SCAN+rVV10 within its structure type, after a rough relaxation in PBEsol. Its band edges against the vacuum are HSE06's, with r²SCAN's shift by spin–orbit coupling. A slightly strained common cell, relaxed in r²SCAN+rVV10, adds the dipole that joining makes. It stands for a twisted or incommensurate stack, on which the spacing and binding depend. The sheets' mixing of states and screening of each other are left out, as are excitons, and an alloy is one ordered cell. All is in VASP, without spin polarisation.", "check_against_measurements": {"summary": "No barrier for electrons was scored against a measurement in this family. Five between dichalcogenides of Mo, W or Pt were missed by 0.07 eV on average (Baranowski 2017, Li 2021, Catanzaro 2023, Zhao 2024, Zhang 2025). The one that was found for another sheet, from MoS₂ into BN, is converted from two measurements for holes that disagree (Xing 2020, Huberich 2026), and the calculation is 1.3 eV under their mean. The barrier for holes failed its check, mostly through doubtful measurements that it missed by up to 2.8 eV, as from WSe₂ into SnS₂ (Zribi 2019). It was 0.4 to 0.5 eV too small into BN from three dichalcogenides (Ulstrup 2019, Sushko 2020, Magorrian 2022), and 0.4 too large from MoSe₂ into PbI₂ (Xiao 2020). From WS₂ into GaS it is 0.97 eV, against 0.58 for stoichiometric GaS and 0.92 for a sulphur-poor film (Lu 2021). The least change below is a guess from those misses. No binding energy was checked.", "properties": {"barrier for electrons": {"bar": "unchecked", "least_change_taken_as_resolved": "0.6 eV"}}, "failed": {"barrier for holes": "an error in a change of 1.12 eV, against a bar of 0.35 and 1.07 for predicting no change, mostly through three doubtful measurements among nine"}}, "caution": "Some of these results are doubtful; see the notes after them.", "first": {"name": "SnSe2", "formula": "SnSe2", "structure_type": "octahedra, like CdI₂", "edges_against_the_facing_vacuum_eV": {"r2SCAN": {"valence": -6.34, "conduction": -5.214}, "HSE06": {"valence": -6.574, "conduction": -5.08}, "HSE06_with_spin_orbit_shift": {"valence": -6.52, "conduction": -5.068}}, "edges_in_this_cell's_zone": ["Γ", "M"], "gap_eV": 1.452, "least_direct_gap_eV": 1.83, "vacuum_rise_from_far_to_facing_side_eV": -0.0, "before_relaxing": {"symbols": ["Se", "Sn", "Se"], "cell": [[3.7037, 0.0, 0.0], [-1.85185, 3.207498, 0.0], [0.0, 0.0, 16.922763]], "positions": [[-0.0, 2.138332, 7.0], [0.0, 0.0, 8.461381], [1.85185, 1.069166, 9.922763]]}, "relaxed": {"symbols": ["Se", "Sn", "Se"], "cell": [[3.819432, 0.0, 0.0], [-1.909716, 3.307725, 0.0], [0.0, 0.0, 17.158352]], "positions": [[-0.0, 2.20515, 7.0], [-0.0, 0.0, 8.579176], [1.909716, 1.102575, 10.158352]]}}, "second": {"name": "phosphorene", "formula": "P", "structure_type": "puckered, like black phosphorus", "edges_against_the_facing_vacuum_eV": {"r2SCAN": {"valence": -5.189, "conduction": -4.121}, "HSE06": {"valence": -5.442, "conduction": -3.887}, "HSE06_with_spin_orbit_shift": {"valence": -5.441, "conduction": -3.887}}, "edges_in_this_cell's_zone": ["0.09 Å⁻¹ from Γ", "Γ"], "gap_eV": 1.554, "least_direct_gap_eV": 1.555, "vacuum_rise_from_far_to_facing_side_eV": 0.0, "before_relaxing": {"symbols": ["P", "P", "P", "P"], "cell": [[3.2956, 0.0, 0.0], [0.0, 4.5368, 0.0], [0.0, 0.0, 16.0972]], "positions": [[0.0, 0.362944, 9.0972], [1.6478, 1.905456, 9.0972], [1.6478, 2.631344, 7.0], [0.0, -0.362944, 7.0]]}, "relaxed": {"symbols": ["P", "P", "P", "P"], "cell": [[3.280529, 0.0, 0.0], [0.0, 4.582374, 0.0], [0.0, 0.0, 16.082284]], "positions": [[0.0, 0.414175, 9.082284], [1.640265, 1.877012, 9.082284], [1.640265, 2.705361, 7.0], [0.0, 4.168199, 7.0]]}}, "alignment": "type II, with electrons in SnSe₂ and holes in phosphorene, 0.48 eV apart", "barriers_from_first_into_second_eV": {"electron": 1.073, "hole": -0.971}, "stack": {"principal_strains": [[0.0047, -0.0088], [0.009, -0.0046]], "spacing_A": 3.426, "rigid_binding_meV_per_A2": 16.2, "rise_of_second_sheet_by_the_dipole_eV": -0.107, "before_relaxing": {"symbols": ["Se", "Sn", "Se", "Se", "Sn", "Se", "Se", "Sn", "Se", "Se", "Sn", "Se", "Se", "Sn", "Se", "Se", "Sn", "Se", "Se", "Sn", "Se", "Se", "Sn", "Se", "Se", "Sn", "Se", "Se", "Sn", "Se", "Se", "Sn", "Se", "Se", "Sn", "Se", "P", "P", "P", "P", "P", "P", "P", "P", "P", "P", "P", "P", "P", "P", "P", "P", "P", "P", "P", "P", "P", "P", "P", "P", "P", "P", "P", "P", "P", "P", "P", "P", "P", "P", "P", "P", "P", "P", "P", "P"], "cell": [[11.365136, 0.0, 0.0], [-3.865455, 13.284377, 0.0], [0.0, 0.0, 22.588636]], "positions": [[5.637607, 7.74922, 7.0], [5.624761, 9.963283, 8.579176], [3.736994, 8.856252, 10.158352], [7.551065, 4.428126, 7.0], [7.538219, 6.642189, 8.579176], [5.650453, 5.535157, 10.158352], [9.464524, 1.107031, 7.0], [9.451678, 3.321094, 8.579176], [7.563911, 2.214063, 10.158352], [1.849228, 7.74922, 7.0], [1.836382, 9.963283, 8.579176], [-0.051384, 8.856252, 10.158352], [3.762687, 4.428126, 7.0], [3.749841, 6.642189, 8.579176], [1.862074, 5.535157, 10.158352], [5.676145, 1.107031, 7.0], [5.663299, 3.321094, 8.579176], [3.775533, 2.214063, 10.158352], [3.724148, 11.070315, 7.0], [7.576757, 0.0, 8.579176], [1.823536, 12.177346, 10.158352], [-1.939151, 7.74922, 7.0], [-1.951997, 9.963283, 8.579176], [7.525373, 8.856252, 10.158352], [-0.025692, 4.428126, 7.0], [-0.038538, 6.642189, 8.579176], [9.438832, 5.535157, 10.158352], [1.887766, 1.107031, 7.0], [1.87492, 3.321094, 8.579176], [-0.012846, 2.214063, 10.158352], [-0.06423, 11.070315, 7.0], [3.788379, 0.0, 8.579176], [-1.964843, 12.177346, 10.158352], [7.512527, 11.070315, 7.0], [0.0, 0.0, 8.579176], [5.611915, 12.177346, 10.158352], [-1.304833, 11.037642, 13.506352], [0.854417, 10.557362, 13.506352], [1.53645, 11.037641, 15.588636], [1.786096, 13.214237, 15.588636], [0.604771, 8.380767, 13.506352], [2.764022, 7.900486, 13.506352], [3.446055, 8.380766, 15.588636], [3.695701, 10.557362, 15.588636], [4.377735, 11.037642, 13.506352], [6.536985, 10.557362, 13.506352], [7.219018, 11.037641, 15.588636], [7.468664, 13.214237, 15.588636], [2.514376, 5.723891, 13.506352], [4.673626, 5.243611, 13.506352], [5.355659, 5.72389, 15.588636], [5.605305, 7.900486, 15.588636], [6.287339, 8.380767, 13.506352], [8.44659, 7.900486, 13.506352], [9.128623, 8.380766, 15.588636], [-1.986867, 10.557362, 15.588636], [0.651017, 0.41014, 13.506352], [-1.055188, 13.214237, 13.506352], [3.4923, 0.410139, 15.588636], [3.741946, 2.586735, 15.588636], [4.42398, 3.067016, 13.506352], [6.583231, 2.586735, 13.506352], [7.265264, 3.067015, 15.588636], [7.51491, 5.243611, 15.588636], [8.196944, 5.723891, 13.506352], [-1.008942, 5.243611, 13.506352], [-0.326909, 5.72389, 15.588636], [-0.077263, 7.900486, 15.588636], [6.333585, 0.41014, 13.506352], [4.62738, 13.214237, 13.506352], [9.174868, 0.410139, 15.588636], [9.424515, 2.586735, 15.588636], [10.106548, 3.067016, 13.506352], [0.900663, 2.586735, 13.506352], [1.582696, 3.067015, 15.588636], [1.832342, 5.243611, 15.588636]]}, "relaxed": {"symbols": ["Se", "Sn", "Se", "Se", "Sn", "Se", "Se", "Sn", "Se", "Se", "Sn", "Se", "Se", "Sn", "Se", "Se", "Sn", "Se", "Se", "Sn", "Se", "Se", "Sn", "Se", "Se", "Sn", "Se", "Se", "Sn", "Se", "Se", "Sn", "Se", "Se", "Sn", "Se", "P", "P", "P", "P", "P", "P", "P", "P", "P", "P", "P", "P", "P", "P", "P", "P", "P", "P", "P", "P", "P", "P", "P", "P", "P", "P", "P", "P", "P", "P", "P", "P", "P", "P", "P", "P", "P", "P", "P", "P"], "cell": [[11.365136, 0.0, 0.0], [-3.865455, 13.284377, 0.0], [0.0, 0.0, 22.716566]], "positions": [[5.635862, 7.750288, 7.002074], [5.622257, 9.964906, 8.586839], [3.743866, 8.857396, 10.177613], [7.549324, 4.424046, 7.000929], [7.535342, 6.6427, 8.581736], [5.659625, 5.533801, 10.17303], [9.463715, 1.102308, 7.0], [9.448604, 3.317649, 8.578207], [7.570982, 2.207325, 10.173078], [1.848986, 7.757216, 7.007078], [1.837629, 9.967977, 8.590772], [-0.060991, 8.864127, 10.170351], [3.762156, 4.433322, 7.008347], [3.75101, 6.645517, 8.590134], [1.853834, 5.535639, 10.169333], [5.67521, 1.111414, 7.005759], [5.663014, 3.319137, 8.589151], [3.771648, 2.204746, 10.174613], [3.722531, 11.075015, 7.003311], [3.709432, 13.28247, 8.589265], [1.825056, 12.17129, 10.180579], [-1.939667, 7.749606, 7.002536], [-1.953434, 9.966, 8.583133], [7.523116, 8.86128, 10.170294], [-0.026369, 4.427691, 7.002175], [-0.039736, 6.642831, 8.582799], [9.43459, 5.537307, 10.165517], [1.887636, 1.109187, 7.000966], [1.873759, 3.317088, 8.583867], [-0.019935, 2.20996, 10.168087], [-0.064623, 11.077519, 7.003355], [-0.076946, 13.283374, 8.587972], [-1.974027, 12.179129, 10.172278], [7.51271, 11.069634, 7.000766], [7.497616, 13.282705, 8.581051], [5.613289, 12.174625, 10.174256], [-1.300385, 11.026686, 13.586135], [0.848896, 10.546702, 13.585649], [1.546092, 11.034163, 15.665578], [1.7773, 13.214986, 15.674424], [0.610572, 8.359348, 13.61881], [2.757494, 7.891546, 13.609476], [3.464275, 8.38216, 15.681517], [3.693508, 10.564138, 15.662698], [4.381138, 11.038584, 13.574015], [6.533949, 10.558981, 13.575525], [7.224135, 11.035659, 15.66156], [7.465682, 13.217346, 15.662502], [2.514296, 5.710375, 13.638115], [4.66163, 5.249491, 13.6272], [5.371155, 5.727257, 15.698715], [5.609749, 7.907848, 15.677319], [6.294002, 8.371065, 13.585373], [8.449666, 7.900371, 13.592226], [-2.231467, 8.378046, 15.679382], [-1.993728, 10.560377, 15.671206], [0.661167, 0.412409, 13.578675], [-1.053078, 13.21756, 13.584449], [3.496107, 0.401667, 15.676379], [3.727863, 2.583489, 15.699735], [4.4257, 3.068527, 13.623732], [6.573157, 2.602536, 13.614466], [7.276167, 3.065399, 15.693228], [7.516266, 5.249643, 15.686721], [8.202089, 5.717821, 13.597468], [-1.005443, 5.252604, 13.604756], [-0.328734, 5.718577, 15.697186], [-0.084631, 7.900598, 15.701684], [6.338609, 0.417702, 13.594109], [4.622107, 13.227542, 13.58931], [9.184482, 0.407253, 15.674319], [9.422507, 2.589696, 15.674113], [10.114372, 3.068763, 13.586951], [0.905241, 2.599561, 13.597366], [1.581203, 3.058099, 15.693507], [1.816943, 5.242096, 15.716566]]}}, "notes_on_the_results": {"warnings": ["Whatever its alignment is said to be, the junction has next to no gap, by HSE06's or r²SCAN's edges or at the k-points of the strained stack. Electrons can then cross between the sheets, which the stack's coarse k-mesh counts badly, so the dipole, the barriers and the type of alignment are unreliable."]}, "run_times": ["r²SCAN+rVV10 relaxation of a free sheet in VASP, on 8×8 k-points (3 atoms): 211 s on 16 vCPUs (AMD EPYC).", "r²SCAN and HSE06 bands of a free sheet in VASP, on 12×12 k-points (3 atoms): 139 s on 16 vCPUs (Intel Xeon).", "r²SCAN bands of a free sheet with spin–orbit coupling in VASP, on 24×24 k-points (3 atoms): 206 s on 16 vCPUs (AMD EPYC).", "r²SCAN+rVV10 relaxation of a free sheet in VASP, on 10×7 k-points (4 atoms): 327 s on 16 vCPUs (Intel Xeon).", "r²SCAN and HSE06 bands of a free sheet in VASP, on 14×10 k-points (4 atoms): 232 s on 16 vCPUs (AMD EPYC).", "r²SCAN bands of a free sheet with spin–orbit coupling in VASP, on 42×30 k-points (4 atoms): 852 s on 16 vCPUs (AMD EPYC).", "r²SCAN+rVV10 search for the stack's spacing in VASP, on 2×2 k-points (76 atoms): 882 s on 60 vCPUs (Intel Xeon).", "r²SCAN+rVV10 relaxation of the stack in VASP, on 2×2 k-points, 2 runs (76 atoms): 817 to 1,346 s each on 60 vCPUs (Intel Xeon).", "r²SCAN+rVV10 energy and dipole of the stack in VASP, on 2×2 k-points (76 atoms): 523 s on 60 vCPUs (Intel Xeon).", "r²SCAN+rVV10 energy and dipole of the stack's lower sheet in VASP, on 2×2 k-points (36 atoms): 231 s on 60 vCPUs (Intel Xeon).", "r²SCAN+rVV10 energy and dipole of the stack's upper sheet in VASP, on 2×2 k-points (40 atoms): 316 s on 60 vCPUs (Intel Xeon)."]}